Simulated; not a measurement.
{"formula": "AgSnTe3", "space_group": "C2/m", "property": "electric field gradients and quadrupole couplings", "method": {"name": "r²SCAN+rVV10", "program": "dft", "known_error": "In our tests on 74 crystals, 83 quadrupole couplings of various elements lay typically 10% from the measured ones, and within 25% four times in five, though small ones can be far off."}, "notes": ["The gradients are for atoms at rest. Vzz is the tensor's principal value of largest size. A site's number counts its element's sites in the structure's order.", "Spin–orbit coupling is left out, which can move the gradients at and beside Sn and Te. In our tests it moved some heavy elements' by next to nothing, and Bi's in Bi₂Se₃ by over half.", "The remaining notes are on the crystal's structure and ground state.", "r²SCAN+rVV10 puts Cu's and Ag's filled d levels too high, so such a compound's gap is typically 0.6 to 1.1 eV too narrow, and can close."], "caution": "Some of these results are doubtful; see the notes after them.", "structure": {"cell": {"a": 19.724, "b": 4.407, "c": 7.307, "beta": 94.06}, "sites": [["Ag", "4i", 0.2173, 0, 0.4151], ["Sn", "4i", 0.3944, 0, 0.1507], ["Te", "4i", 0.0002, 0, 0.8087], ["Te", "4i", 0.1988, 0, 0.0228], ["Te", "4i", 0.3641, 0, 0.5199]], "relaxed_in": "r²SCAN+rVV10", "starting_structure": "a calculated one from the Alexandria database"}, "values": {"sites": {"Ag": {"Vzz_1e21_V_per_m2": 2.3, "asymmetry": 0.94, "Vzz_axis": "at 72° to its shortest bond (to Te)"}, "Sn": {"Vzz_1e21_V_per_m2": -11.9, "asymmetry": 0.15}, "Te1": {"Vzz_1e21_V_per_m2": 52.8, "asymmetry": 0.22}, "Te2": {"Vzz_1e21_V_per_m2": -50.2, "asymmetry": 0.17}, "Te3": {"Vzz_1e21_V_per_m2": 22.1, "asymmetry": 0.14}}}, "ground_state": {"method": "r²SCAN+rVV10", "program": "dft", "energy_above_hull_meV_per_atom": 93, "magnetic_order": "none"}, "notes_on_the_results": {"notes": ["By Löwdin's projections, Ag's d orbitals hold 9.87 electrons, and dxy + dx²−y² − (dxz + dyz)/2 − dz² is −0.03, with z along the axis of Vzz. These counts move charge from anions to cations, so they compare only between sites with like neighbours, and to about 0.03 electron. A positive imbalance makes Vzz more positive, but uneven p orbitals, which aren't counted, often outweigh it.", "At Sn, Te1, Te2 and Te3, a coarser mesh of k-points may change the gradient by up to a quarter, or by 0.04 × 10²¹ V/m² where it is small.", "Where the asymmetry is near 1, Vzz's sign and axis say little."]}, "run_times": {"this_property": ["r²SCAN+rVV10 single point with electric field gradients, 2 runs (10 atoms): 35 s (756 k-points) and 81 s (1,440 k-points) on 16 vCPUs.", "r²SCAN+rVV10 single point (10 atoms, 288 k-points): 53 s on 16 vCPUs (Intel Xeon).", "Together these used 45 vCPU-minutes."]}}